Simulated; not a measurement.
{"formula": "RbFeMo2O8", "space_group": "P-3m1", "property": "relaxed structure and formation energy", "method": {"name": "r²SCAN+U (U = 2.5 eV on Fe and 2.7 eV on Mo)", "program": "dft", "known_error": "On oxides and halides with a U in our tests, it missed measured formation enthalpies by 0.03 eV per atom and volumes by 1% on average. Its competing phases and elements may have used any of our builds. Put on one zero, their energies agreed within 0.13 meV per atom in nine of ten, but about one magnetic run in fifty ended in another state."}, "notes": ["The hull is built from a list of measured and predicted phases of these elements, in the same method. Most of those were relaxed by a learned potential and then loosely by DFT, which in a few left the potential's cell as it was.", "The energies of the metals with a U, and of O₂, F₂ and Cl₂, each have a shift that is fitted to measured formation enthalpies.", "A label such as O1 counts that element's sites, in the structure's order.", "The formation energy is relative to bcc Rb, Fe's fitted energy, Mo's fitted energy and O₂'s fitted energy.", "Its gap is called direct or indirect in the zone of the magnetic cell, which is twice as large as the crystal's primitive cell and folds its bands.", "In our tests on oxides, the gap in r²SCAN with a U missed measured ones by 0.5 eV on average, and was about as often too wide as too narrow.", "r²SCAN+U can choose the wrong magnetic order, or give one to a crystal that really has none."], "caution": "Some of these results are doubtful; see the notes after them.", "values": {"formation_energy_eV_per_atom": -1.984, "energy_above_hull_meV_per_atom": 0, "band_gap_eV": 2.92, "gap_is_direct": false, "least_direct_gap_eV": 2.93, "density_g_per_cm3": 3.63, "volume_Å3_per_atom": 17.57, "magnetic_order": "antiferromagnetic", "kind_of_order_is_decided_in_this_method": false, "net_moment_μB_per_formula_unit": 0.0, "dimensions_of_bonding": 3, "is_polar": false, "nearest_neighbours_Å": {"Mo–O": 1.72, "Fe–O": 1.99, "Rb–O": 3.01}, "neighbours": {"Rb": "12 O (6 at 3.01 and 6 at 3.31 Å)", "Fe": "6 O at 1.99 Å [FeO₆ octahedron]", "Mo": "4 O (1 at 1.72 and 3 at 1.78 Å) [MoO₄ tetrahedron]", "O1": "1 Mo at 1.72 Å and 3 Rb at 3.31 Å", "O2": "1 Mo at 1.78 Å, 1 Fe at 1.99 Å (Mo–O–Fe 162°) and 1 Rb at 3.01 Å"}, "shortest_distances_of_other_pairs_Å": {"Fe–Mo": 3.73, "Rb–Fe": 3.74, "Rb–Mo": 3.85}, "lowest_mixture_of_other_formulas": [{"formula": "Rb2Mo3O10", "space_group": "C2/c", "share_of_atoms": 0.625, "formation_energy_eV_per_atom": -2.081, "structure_is_from": "the Materials Project"}, {"formula": "Fe2Mo3O12", "space_group": "Pbcn", "share_of_atoms": 0.236, "formation_energy_eV_per_atom": -1.854, "structure_is_from": "the Materials Project"}, {"formula": "Fe2O3", "space_group": "R-3c", "share_of_atoms": 0.139, "formation_energy_eV_per_atom": -1.703, "structure_is_from": "the Materials Project"}], "energy_above_that_mixture_meV_per_atom": -9}, "structure": {"cell": {"a": 5.708, "c": 7.472}, "sites": [["Rb", "1a", 0, 0, 0], ["Fe", "1b", 0, 0, 0.5], ["Mo", "2d", "1/3", "2/3", 0.2673], ["O", "2d", "1/3", "2/3", 0.0368], ["O", "6i", 0.1623, 0.8377, 0.3413]], "relaxed_in": "r²SCAN+U (U = 2.5 eV on Fe and 2.7 eV on Mo)", "before_relaxation": {"source": "a calculated one from the Materials Project", "space_group": "P-3m1", "cell": {"a": 5.788, "c": 7.877}, "sites": [["Rb", "1a", 0, 0, 0], ["Fe", "1b", 0, 0, 0.5], ["Mo", "2d", "1/3", "2/3", 0.2791], ["O", "2d", "1/3", "2/3", 0.0568], ["O", "6i", 0.1614, 0.8386, 0.3486]]}}, "notes_on_the_results": {"notes": ["A learned potential took the relaxation's first steps, and DFT finished it. Its relaxation looked for no distortion of lower symmetry, except any that an order of spins or orbitals brings. A separate calculation of its harmonic phonons, in the same method, gave an imaginary mode. That may mean that the crystal would distort at 0 K, but in a metal or a magnet it can also be only an error of that calculation. These values are for the structure as given.", "The lowest orders that were compared lie within 1 meV per magnetic atom of each other, so in this method the crystal would order only below about 10 K, if at all, unless other pairs of spins couple more strongly.", "Through its 6 O, Fe shares corners with 6 Mo. Through its 4 O, Mo shares corners with 3 Fe. That count leaves out Rb.", "Another structure of this formula, one from the Materials Project in space group P-3, lies 1 meV per atom below the crystal, which counts as a tie, and has nearly the same volume.", "The magnetic order is undecided, since the lowest states are too close to rank with confidence.", "The gap depends on the order: in r²SCAN+U and on the same k-points, another state, with a net moment of 5.0 μB per formula unit, has a gap that is 0.22 eV narrower.", "Occupations of the d shells' natural orbitals, out of 1 for each spin, with U = 2.5 eV on Fe and 2.7 eV on Mo: Fe, majority 0.99 × 3, 0.98 × 2 and minority 0.22 × 2, 0.09 × 3; Mo, 0.41 × 2, 0.40, 0.39, 0.38 in both spins."]}, "run_times": {"relaxation_and_ground_state": ["r²SCAN+U single point, 6 runs (spin-polarised): from 6 s (12 atoms, 48 k-points) to 25 s (24 atoms, 24 k-points, light settings) on 4 vCPUs (AMD EPYC), summing to 90 s.", "r²SCAN+U single point, 3 runs (spin-polarised): from 9 s (24 atoms, 32 k-points, light settings) to 33 s (24 atoms, 144 k-points) on 16 vCPUs (AMD EPYC), summing to 52 s.", "r²SCAN+U relaxation (12 atoms, 48 k-points, spin-polarised, 6 steps): 14 s on 4 vCPUs (AMD EPYC).", "r²SCAN+U single point, 2 runs (12 atoms, 48 k-points): 8 s (light settings) and 21 s (spin-polarised) on 4 vCPUs (AMD EPYC).", "r²SCAN+U single point with band energies, 2 runs (24 atoms, 144 k-points, spin-polarised): 35 s (bands at 51 k-points) and 41 s (bands at 75 k-points) on 16 vCPUs (AMD EPYC).", "Together these used 43 vCPU-minutes."]}}